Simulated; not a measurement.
{"step": "H2* + Br* → HBr* + H*", "face": "Mo(321)", "about": "Part of a network of reactions for the thermal atomic layer deposition of Mo on itself. The slab was cut from the crystal at rev-vdW-DF2's lattice (a = 3.149 Å), and is 8.2 Å thick, with its lowest 45% of atoms held. It has narrow (110) terraces, between close-packed steps. In rev-vdW-DF2's tests of this slab with Cl, CO and an adatom, a finer k-mesh than the energies' moved an energy of adsorption by up to 0.02 eV (0.9%), a wider cell (where the site was the same) by 0.010 eV (0.5%), and more held layers by 0.007 eV (0.4%), where the percentages are of those energies' mean size.", "method": "Plane-wave PAW DFT in our DFT code. rev-vdW-DF2 made the structures and vibrations, from starts that learned potentials proposed, and r²SCAN+rVV10, optB88-vdW and RPBE are single points on those structures. optB88-vdW is close kin to rev-vdW-DF2, so their agreement shows little, and RPBE has no dispersion, so it binds large fragments too weakly. A star marks what is adsorbed. Each fragment is alone in its cell on a clean face, where a film that grows is crowded and rough. Energies are electronic, with no zero-point energy unless they say so. The slab is Mo66, with its lowest 30 atoms held, in a cell of 1.11 nm² by 22.5 Å, with a dipole correction. Its k-mesh is 2×2 shifted for structures and 3×3 for energies, which are extrapolated from a Gaussian smearing of 0.2 eV. Each energy had a search for lower electronic states. rev-vdW-DF2's also tested for a magnet, and the other methods have spin only where it found one. Reactants and products are each at their lowest found, and apart, from runs that aren't among those timed here. For a metal complex that any cycle doses, a whole silane, H2, O2, O3 and N2O, that is only among the forms in which it lands from the gas.", "search": "The learned potential PET-MAD began 36 scans and 80 guesses with the bonds half made, and refined the lowest.", "known_errors": ["Against 9 binding energies of H, O and small molecules on Ru, Rh and Ir, derived from measurements, the mean absolute error was 0.33 eV (29% of the mean size) in rev-vdW-DF2, 0.49 (43%) in r²SCAN+rVV10, 0.33 (29%) in optB88-vdW and 0.29 (25%) in RPBE. In rev-vdW-DF2, all of them were too strong. RPBE's error is mostly that of NH₃ and two alkanes, which it binds too weakly or not at all. In rev-vdW-DF2, 7 differences between them of over 0.2 eV (0.61 on average) were 25% off, and 100% had the right sign. So rev-vdW-DF2 missed our pass mark (0.2 eV and 25%, with differences under 50% off and 85% right in sign). Trends between faces are barely tested. No measured case had a halogen, a precursor or a large ligand, or was on Mo or a compound.", "A random 162 steps were searched again on PET-MAD alone, about three times as hard and from another seed. In rev-vdW-DF2 its top was over 0.1 eV lower (about 14% of a typical barrier) in 24, and that much higher in 11. Only 10 of the lower ones were converged saddles that lead to the products, and those were at most 0.5 eV lower.", "As a test of the program alone, VASP made r²SCAN+rVV10 single points on the same structures for 1099 steps of smaller fragments without spin. Its barriers differed from our DFT code's by a mean 0.004 eV (0.6% of their mean size), and by at most 0.03."], "outcome": "Its barrier is unknown, which doesn't show that the step is slow. The search with the potential found no path from these reactants to these products.", "reaction_energy_eV": {"rev-vdW-DF2": 1.64, "r²SCAN+rVV10": 1.77, "optB88-vdW": 1.67, "RPBE": 1.67, "range": "0.13 eV, 8% of their mean size (0.13 eV without RPBE)", "signs": "agree"}, "run_times": ["a search for a fragment's poses with the learned potential PET-MAD (68 atoms): 191 s on 16 vCPUs (AMD EPYC).", "a search for a step's saddles with the learned potential PET-MAD (69 atoms): 625 s on 16 vCPUs (AMD EPYC)."]}